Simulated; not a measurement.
{"formula": "AgTeO4", "space_group": "Pca2_1", "property": "magnetic ordering temperature, exchange couplings and magnons", "method": {"name": "r²SCAN linear response, with a classical Monte Carlo", "program": "The DFT code and UppASD 6.0.2", "known_error": "Our tests had too few crystals with such spins to give its error."}, "notes": ["These values belong to the calculated collinear order, which may well not be the real one, and another order would have others.", "The spins are turned slightly, with all the electrons free to relax, and the energy is mapped on E = −Σ J e·e over pairs of unit vectors, so a positive J favours parallel spins.", "The magnons are from linear spin-wave theory without anisotropy.", "The Curie–Weiss temperature is much rougher than an ordering temperature, and can have the wrong sign where couplings compete.", "A coupling's neighbours are the number of such pairs that an atom of its first site has, on average.", "With the same couplings, quantum spins S would have mean-field and Curie–Weiss temperatures (S + 1)/S times as large as these classical ones.", "The values leave out spin–orbit coupling.", "The remaining notes are on the crystal's structure and ground state.", "r²SCAN can choose the wrong magnetic order, or give one to a crystal that really has none."], "caution": "Some of these results are doubtful; see the notes after them.", "values": {"neel_temperature_K": 80, "mean_field_temperature_K": 136, "curie_weiss_temperature_K": -104, "model_keeps_the_order": true, "magnon_bandwidth_meV": 126, "fastest_magnon_speed_km_per_s": 46, "slowest_magnon_speed_km_per_s": 10, "mean_spins_with_what_they_induce_μB": {"Ag": 0.72}, "chief_couplings": [{"pair": "Ag–Ag", "distance_Å": 3.61, "neighbours": 2, "spins": "opposed", "J_meV": -3.5}, {"pair": "Ag–Ag", "distance_Å": 3.67, "neighbours": 2, "spins": "opposed", "J_meV": -9.7}, {"pair": "Ag–Ag", "distance_Å": 4.85, "neighbours": 2, "spins": "parallel", "J_meV": 0.5}, {"pair": "Ag–Ag", "distance_Å": 5.43, "neighbours": 2, "spins": "parallel", "J_meV": 3.0}, {"pair": "Ag–Ag", "distance_Å": 7.28, "neighbours": 4, "spins": "parallel", "J_meV": -0.9}, {"pair": "Ag–Ag", "distance_Å": 7.81, "neighbours": 2, "spins": "opposed", "J_meV": -0.7}, {"pair": "Ag–Ag", "distance_Å": 9.3, "neighbours": 2, "spins": "opposed", "J_meV": -0.48}, {"pair": "Ag–Ag", "distance_Å": 9.3, "neighbours": 2, "spins": "opposed", "J_meV": 0.01}, {"pair": "Ag–Ag", "distance_Å": 9.71, "neighbours": 2, "spins": "parallel", "J_meV": 0.6}]}, "structure": {"cell": {"a": 5.428, "b": 4.854, "c": 11.11}, "sites": [["Ag", "4a", 0.2282, 0.2458, 0], ["Te", "4a", 0.0889, 0.7508, 0.2442], ["O", "4a", 0.0513, 0.6088, 0.0851], ["O", "4a", 0.091, 0.8886, 0.4041], ["O", "4a", 0.1219, 0.9471, 0.6869], ["O", "4a", 0.2104, 0.4443, 0.7963]], "relaxed_in": "r²SCAN", "starting_structure": "a guess, made by putting other elements into another crystal's structure, and relaxing or resizing it with learned potentials"}, "ground_state": {"method": "r²SCAN", "program": "dft", "energy_above_hull_meV_per_atom": 15, "magnetic_order": "antiferromagnetic"}, "notes_on_the_results": {"notes": ["In this calculation it is an insulator, with a gap of 0.37 eV. That is judged on a k-mesh, between whose points so narrow a gap may close. Divalent silver is like divalent copper, for which KCuF₃ came out over four times too warm, and it has hardly been tested here.", "All of one atom's couplings add up to: Ag +35.0 meV. In such a sum each counts as positive where it favours this order. The model fades them out between 7 and 14 Å, and each sum is of the faded ones, though the chief couplings are given whole. In the model, parallel spins lie 31 meV per spin above this order, with the structure held.", "In the model this order is stable against every small turn, so no spiral, canting or other order lies lower.", "In one direction its order has next to no stiffness, since its layers or chains are hardly coupled or since couplings cancel, and a lone layer or chain of such spins never quite orders. So the Monte Carlo's figure is only an estimate: the temperature at which the order spreads across the finite sample that was simulated, or across one of its layers. Whether and where the real crystal orders would depend on its anisotropy and on quantum fluctuations, which are left out.", "The response is on a k-mesh of 54 points, with a smearing of 0.05 eV.", "The remaining notes are on the crystal's structure and ground state.", "The crystal's relaxation began in space group P2_1/c with 24 atoms in the primitive cell, and didn't keep that symmetry.", "The crystal lies 15 meV per atom above another structure of this formula, one built by analogy with a form of AgNpO₄, in space group P2_1/c.", "Without a U, the gap in r²SCAN of a compound with moments on an open d shell can be several times too narrow."]}, "run_times": {"this_property": ["r²SCAN single point (48 atoms, 36 k-points, spin-polarised, light settings): 30 s on 16 vCPUs (AMD EPYC).", "r²SCAN single point with exchange couplings (48 atoms, 54 k-points, spin-polarised): 23 min on 16 vCPUs (Intel Xeon).", "UppASD, classical Heisenberg Monte Carlo temperature scan with the model's ground state and spin waves (8 spins and 672 couplings per cell, supercells of some thousands of spins): 4.3 min on 2 vCPUs (AMD EPYC).", "Together these used 6.3 vCPU-hours."]}}